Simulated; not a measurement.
{"formula": "Na2CaRuCl8", "space_group": "P2/m", "property": "orbital make-up of the electronic states", "method": {"name": "r²SCAN+rVV10, with Löwdin's projections of the states", "program": "our DFT code", "known_error": "In our tests on 61 crystals, our DFT code and VASP agreed within 0.05 eV on a centre and 1 point on a share nine times in ten, but another choice of orbitals often changes a share by 10 to 60% of itself, and typically moves a centre by 0.1 eV, or by 0.3 for an early metal's d and 0.7 for a metal's p."}, "notes": ["Our DFT code projects the states on free atoms' orbitals, made orthogonal by Löwdin's method, and our own script averages over energy, so counts and shares are approximate.", "A shell's centre is the mean energy of the middle 80% of its filled states, over all its element's atoms, and its marks are the means around their 10% and 90% points. Its count includes its share of the bonds, so a formally empty shell has one too.", "Energies are from the valence-band top, and states are counted down to −12 eV, or −17 for Cl 3p. A shell may have gaps between its marks, so its centre is a mean and needn't be a level. Weight in a distant band can pull a mark far out, and the centre too.", "The shares of the highest filled and the lowest empty state are means over any states that are degenerate with them. Those within 0.3 eV can differ, since a flatter band nearby can outweigh that state.", "The rest of the states lies in shells that aren't named, such as most elements' outer s, or in no orbital, as between the atoms. Most metals' empty p shells aren't projected on, so their neighbours' counts and shares take in part of that weight.", "The empty d shell of Ca is projected on for the shares, and not for the counts.", "The d shell of Ca is wide enough to take in part of the neighbours' states, so its weight in the filled states can be too high.", "The remaining notes are on the crystal's structure and ground state.", "Without a U, the gap in r²SCAN+rVV10 of a compound with moments on an open d shell can be several times too narrow.", "r²SCAN+rVV10 can choose the wrong magnetic order, or give one to a crystal that really has none."], "caution": "The crystal's structure or ground state is in some doubt; see the notes after the results.", "structure": {"cell": {"a": 6.002, "b": 7.898, "c": 6.285, "beta": 90.84}, "sites": [["Na", "2i", 0, 0.2496, 0], ["Ca", "1g", 0.5, 0, 0.5], ["Ru", "1h", 0.5, 0.5, 0.5], ["Cl", "2m", 0.2367, 0, 0.1666], ["Cl", "2n", 0.2849, 0.5, 0.1929], ["Cl", "4o", 0.2715, 0.2878, 0.6443]], "relaxed_in": "r²SCAN+rVV10", "starting_structure": "a calculated one from the Alexandria database"}, "values": {"filled_shells": {"Ru 4d": {"electrons_per_atom": 6.3, "centre_eV": -3.16, "lower_mark_eV": -4.9, "upper_mark_eV": -0.3}, "Cl 3p": {"electrons_per_atom": 5.5, "centre_eV": -2.11, "lower_mark_eV": -4.3, "upper_mark_eV": -0.8}}, "shares_within_0.3_eV_of_the_valence_band_top_percent": {"Ru 4d": 65, "Cl 3p": 32, "Ca 3d": 1, "the rest": 2}, "shares_within_0.3_eV_of_the_conduction_band_bottom_percent": {"Ru 4d": 67, "Cl 3p": 32, "the rest": 2}, "shares_of_the_highest_filled_state_percent": {"Ru 4d": 64, "Cl 3p": 33, "Ca 3d": 1, "the rest": 2}, "shares_of_the_lowest_empty_state_percent": {"Ru 4d": 68, "Cl 3p": 30, "the rest": 2}}, "ground_state": {"method": "r²SCAN+rVV10", "program": "our DFT code", "energy_above_hull_meV_per_atom": 64, "magnetic_order": "antiferromagnetic"}, "notes_on_the_results": {"notes": ["The remaining notes are on the crystal's structure and ground state.", "The ground state leaves out spin–orbit coupling, which is strong on Ru, and can change or remove the moments, and with them the order and any gap."]}, "run_times": {"this_property": ["Our DFT code, r²SCAN+rVV10 single point with density of states, 2 runs (24 atoms, 45 k-points, 324-point k-mesh for the density of states, spin-polarised): 2.1 to 2.7 min each on 16 vCPUs (Intel Xeon).", "Of these, the runs added for the analysis of the shells (methods run: r²SCAN+rVV10) used 43 vCPU-minutes.", "Of these, the runs added for the analysis of the band edges (methods run: r²SCAN+rVV10) used 34 vCPU-minutes.", "A calculation may also rest on runs that weren't added for it."]}}